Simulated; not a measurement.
{"formula": "Ni4Ga3", "space_group": "R-3", "property": "orbital make-up of the electronic states", "method": {"name": "r²SCAN, with Löwdin's projections of the states", "program": "our DFT code", "known_error": "In our tests on 61 crystals, our DFT code and VASP agreed within 0.05 eV on a centre and 1 point on a share nine times in ten, but another choice of orbitals often changes a share by 10 to 60% of itself, and typically moves a centre by 0.1 eV, or by 0.3 for an early metal's d and 0.7 for a metal's p."}, "notes": ["Our DFT code projects the states on free atoms' orbitals, made orthogonal by Löwdin's method, and our own script averages over energy, so counts and shares are approximate.", "A shell's centre is the mean energy of the middle 80% of its filled states, over all its element's atoms, and its marks are the means around their 10% and 90% points. Its count includes its share of the bonds, so a formally empty shell has one too.", "Energies are from the Fermi level, and states are counted down to −12 eV, or −17 for Ga 4s and Ga 4p. A shell may have gaps between its marks, so its centre is a mean and needn't be a level. Weight in a distant band can pull a mark far out, and the centre too.", "Densities of states are of both spins, and are converged to about 5%, except beside narrow peaks and in dips. Those at the Fermi level are averaged over about 0.1 eV, so beside a steep edge they take in its tail.", "The rest of the states lies in shells that aren't named, such as most elements' outer s, or in no orbital, as between the atoms. Most metals' empty p shells aren't projected on, so their neighbours' counts and shares take in part of that weight."], "values": {"filled_shells": {"Ni 3d": {"electrons_per_atom": 8.9, "centre_eV": -2.05, "lower_mark_eV": -3.8, "upper_mark_eV": -0.7}, "Ga 4s": {"electrons_per_atom": 1.1, "centre_eV": -7.73, "lower_mark_eV": -10.7, "upper_mark_eV": -4.0}, "Ga 4p": {"electrons_per_atom": 2.4, "centre_eV": -4.62, "lower_mark_eV": -9.0, "upper_mark_eV": -1.5}}, "states_at_the_fermi_level_per_eV_per_atom": 0.52, "mean_states_per_eV_per_atom_in_ranges_from_the_fermi_level": {"−1.5 to 0 eV": 1.08, "−0.3 to 0 eV": 0.58, "0 to 0.3 eV": 0.46, "0 to 1.5 eV": 0.32}, "shares_at_the_fermi_level_percent": {"Ni 3d": 69, "Ga 4p": 21, "Ga 4s": 4, "the rest": 6}, "states_at_the_fermi_level_per_eV_per_atom_of_its_element": {"Ni 3d": 0.63, "Ga 4s": 0.054, "Ga 4p": 0.25}}, "structure": {"cell": {"a": 10.701, "c": 4.956}, "sites": [["Ni", "3a", 0, 0, 0], ["Ni", "3b", 0, 0, 0.5], ["Ni", "18f", 0.0485, 0.2465, 0.1777], ["Ga", "18f", 0.0456, 0.2288, 0.6866]], "relaxed_in": "r²SCAN", "starting_structure": "a calculated one from the Alexandria database"}, "ground_state": {"method": "r²SCAN", "program": "our DFT code", "energy_above_hull_meV_per_atom": 42, "magnetic_order": "none"}, "notes_on_the_results": {"notes": ["Within 1.5 eV of the Fermi level the density of states, per eV and atom and averaged over about 0.1 eV, is highest (2.24) at the lower end of that range. Within 1.5 eV of the Fermi level it is lowest (0.20) at the upper end of that range."]}, "run_times": {"this_property": ["Our DFT code, r²SCAN single point with density of states (14 atoms, 8×8×8 k-mesh, 15×15×15 k-mesh for the density of states): 63 s on 16 vCPUs (AMD EPYC)."]}}